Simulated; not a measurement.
{"formula": "CuGaF5", "space_group": "Immm", "property": "altermagnetism and spin splitting", "method": {"name": "r²SCAN+U (U = 3 eV on Cu)", "program": "dft", "known_error": "Its classing of a given order agreed with a second analysis for all 137 antiferromagnets in our tests, so it is as sure as the calculated order and structure."}, "notes": ["The remaining notes are on the crystal's structure and ground state.", "In our tests on five chlorides and bromides, the gap in r²SCAN with a U was up to 1.5 eV too narrow. We have tested no fluoride, whose gap may be several eV too narrow.", "r²SCAN+U can choose the wrong magnetic order, or give one to a crystal that really has none."], "values": {"is_altermagnet": false, "largest_spin_moment_within_a_sphere_μB": 0.81}, "structure": {"cell": {"a": 3.695, "b": 6.224, "c": 7.463}, "sites": [["Cu", "2a", 0, 0, 0], ["Ga", "2c", 0.5, 0.5, 0], ["F", "2d", 0.5, 0, 0.5], ["F", "4h", 0, 0.301, 0.5], ["F", "4i", 0, 0, 0.2463]], "relaxed_in": "r²SCAN+U (U = 3 eV on Cu)", "starting_structure": "a calculated one from the Alexandria database"}, "ground_state": {"method": "r²SCAN+U", "program": "dft", "energy_above_hull_meV_per_atom": 54, "magnetic_order": "antiferromagnetic"}, "notes_on_the_results": {"notes": ["In the calculated order, spins are opposed in all of the Cu–Cu pairs at 3.70 Å and in half at 5.20 Å. The real crystal's pattern can be another.", "It isn't an altermagnet, since a translation takes one spin's atoms to the other's, which makes the two spins' bands the same at every k-point. None of the orders that were searched is one."]}}